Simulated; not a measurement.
{"property": "hyperfine couplings of a paramagnetic defect, as ESR and ENDOR would see them", "host": "monoclinic HfO₂", "formula": "HfO2", "defect": "Cu on a site of Hf", "symbol": "Cu_Hf", "charge": 1, "spin_S": "1", "method": "Every coupling is calculated by DFT, and not measured, in the plane-wave PAW program VASP 6.6.1 (a patched build), with the tensors as in Szász, Hornos, Marsman and Gali (Phys. Rev. B 88, 075202). Each is under its method's name: the screened hybrid HSE06; DD-PBE0, an unscreened hybrid with a share of 1/ε∞ = 0.22 of exact exchange (with ε∞ from r²SCAN in our DFT code); the meta-GGA r²SCAN; or the GGA PBEsol. With less exact exchange a trapped carrier tends to spread further. The cell has 144 sites, on r²SCAN's lattice from our DFT code, with the Γ point alone, a cutoff of 450 eV and the PAW files Cu_pv, Hf_sv and O. The starting structure and the spin came from an earlier search over sites, shapes and spins, in r²SCAN and HSE06 in our DFT code. HSE06 relaxed it at that spin, aiming at forces under 0.05 eV/Å. Each method was then made self-consistent at that one structure and spin, from HSE06's orbitals. The contact term includes VASP's perturbative term for the core's polarisation at Cu and O, which VASP finds with a GGA's potential in every method. It leaves out the frozen core's polarisation at Hf. No quadrupole coupling is given for Hf, as the field gradient there depends too much on the PAW file or on spin–orbit coupling. No zero-field splitting is given, since this method can't give one for spins on heavier atoms or on separate anions. The calculation is scalar-relativistic, with no spin–orbit coupling, and so has no g shift and no orbital term. It has no vibrations either. Nuclear spins, moments and abundances are from EasySpin's table, after Stone (IAEA INDC(NDS)-0658 and 0650).", "lab_check": "For transition-metal guests' own nuclei, the method missed its check against 28 measured couplings: HSE06's median error in a coupling's size was 39%, with 8 within 30%. DD-PBE0's was 39%, r²SCAN's 51% and PBEsol's 48%. Even the 16 d³ and d⁵ ions of V to Fe, which have little orbital moment, were all too small in size in HSE06, by 30 to 57%. The 5 d⁷ and d⁸ ions of Co, Ni and Cu, whose orbital term is left out, were all too large, by 15 to 216%. For nuclei other than transition-metal guests' own, the method passed its check against 73 measured couplings of 45 centres: HSE06's median error in a coupling's size was 7%, with 65 within 30%. DD-PBE0's was 7%, r²SCAN's 10% and PBEsol's 19%. HSE06's median error in 16 measured quadrupole couplings' sizes was 8%, and 58 of 71 centres had the point group of their source's model. Signs weren't checked, and many of the measured values were read from abstracts or from others' tables. Another 8 measured centres have no finished calculation.", "known_error": "In tests in HSE06 on a few centres, the largest coupling of the atom with the most spin changed by up to 7% in a cell twice as large (5 centres, in SiC, AlN, Si₃N₄ and HfO₂), by up to 3% with a higher cutoff and finer grids (9 centres), and by under 1% when relaxed further (10). In the first two of those tests, weaker couplings changed by up to 11% and 6%. All of those were at the Γ point. For five more centres in smaller cells of InGaZnO₄, In₂O₃ and ZnO, three of them at a mean-value point, the higher cutoff and finer grids changed none by over 4%. In narrower gaps the spin reaches further, and the errors are larger: for Se⁺ in Si, in PBEsol, 512 sites on a mesh changed the nearest Si's coupling by about 20%, and a weaker one by over a factor of two. Each PAW file was tested on a few small radicals or free ions, against all-electron X2C in PySCF in the same functional, with the coupling's operator by our own code. Each isotope below has VASP's error in a for the worst test with s-like spin, and for the worst with pure p or d spin, whose a comes from polarisation alone, where there was such a test. Those errors are percentages of the all-electron HSE06 value, and a positive one lies on the side away from zero. With p or d spin, much of r²SCAN's and PBEsol's difference from HSE06 in a is this error in the core's treatment, so b and the atoms' spins compare the functionals more fairly. The field gradients weren't tested in that way. Quadrupole couplings of B, Zn, Ga, Ge and In may be somewhat off. Searching 47 defects again, with three times the random moves, found a state that was over 0.1 eV lower at 5 of their 154 stable charges (3%), all in oxides.", "definitions": "Couplings are for H = S·A·I, with the state's whole spin S, and include the sign of the isotope's magnetic moment. The isotropic part a is the contact term. The axial part b is half of the dipolar principal value of largest size, so an axial tensor has a + 2b along its axis and a − b across it. At g = 2, 28.0 MHz splits a line by 1 mT. Vzz is the electric field gradient's principal value of largest size, and η is |Vxx − Vyy|/|Vzz|. In the methods other than HSE06, b and Vzz are from the principal values whose axes lie nearest to HSE06's. An atom's spin is the net spin, in electrons, of all the space that is nearer to it than to any other atom, so a vacancy's is shared among its neighbours. The parts by angular momentum are those within its PAW sphere, which misses much of a diffuse orbital and can take in some of a neighbour's. Places are in Å from the defect's middle. They and the axes are in the Cartesian frame of the primitive cell below. A small v is a vacancy.", "notes": ["The search met a lower state, at this charge or another, in which the host had rearranged further or another defect had formed. That state wasn't taken as a start.", "Another state, with S = 2, was relaxed too, and in HSE06 lies 0.06 eV above this one, which is too close to tell which is the ground state."], "structure_in_HSE06": {"in_words": "One Cu lies 0.75 Å from a 7-fold site of Hf, with 4 O at 1.80 to 1.84 Å.", "atoms_as_element_x_y_z_spin": ["Cu 0.00 0.00 0.00 0.00", "O 0.92 1.55 0.07 0.04", "O -0.86 -1.46 -0.70 0.01", "O -1.24 0.98 -0.93 -0.02", "O 1.31 -0.88 0.95 0.90", "O -1.84 1.24 1.83 0.02", "O -1.38 -1.66 1.98 0.02", "Hf 0.25 2.21 -1.92 0.00", "O 0.47 0.59 3.06 0.74", "O 0.15 1.47 5.16 0.23"]}, "spin_on_all_atoms_by_element": {"HSE06": {"Cu": 0.0, "Hf": -0.05, "O": 2.05}, "DD-PBE0": {"Cu": 0.01, "Hf": -0.05, "O": 2.04}, "r²SCAN": {"Cu": 0.04, "Hf": -0.06, "O": 2.02}, "PBEsol": {"Cu": 0.05, "Hf": -0.06, "O": 2.01}}, "isotopes": {"⁶³Cu": {"I": "3/2", "γ/2π_MHz/T": 11.3, "Q_barn": -0.22, "natural_abundance_percent": 69.17, "tests_on_radicals": {"with pure d spin": {"all_electron_a_in_HSE06_MHz": -367, "VASP's_error_percent": {"HSE06": -21, "r²SCAN": 2}}, "with s-like spin": {"all_electron_a_in_HSE06_MHz": 5937, "VASP's_error_percent": {"HSE06": 1, "r²SCAN": 1, "PBEsol": 3}}, "VASP's_error_in_b_in_HSE06_percent": 6}}, "¹⁷O": {"I": "5/2", "γ/2π_MHz/T": -5.774, "Q_barn": -0.0256, "natural_abundance_percent": 0.038, "tests_on_radicals": {"with s-like spin": {"all_electron_a_in_HSE06_MHz": -275, "VASP's_error_percent": {"HSE06": 3, "r²SCAN": 15, "PBEsol": 6}}, "with pure p spin": {"all_electron_a_in_HSE06_MHz": -58.8, "VASP's_error_percent": {"HSE06": 5, "r²SCAN": 69, "PBEsol": 19}}, "VASP's_error_in_b_in_HSE06_percent": 2}}, "¹⁷⁷Hf": {"I": "7/2", "γ/2π_MHz/T": 1.728, "Q_barn": 3.37, "natural_abundance_percent": 18.6, "tests_on_radicals": {"with pure d spin": "none", "with s-like spin": {"all_electron_a_in_HSE06_MHz": 511, "VASP's_error_percent": {"HSE06": 10, "r²SCAN": 10, "PBEsol": 12}}, "VASP's_error_in_b_in_HSE06_percent": -7}}}, "about_the_shells": "No symmetry was imposed on the runs. The approximate point group has those of the crystal's operations that keep the nearby atoms within 0.07 Å (0.2 Å in a flexible network, if its bonds match), and the main spins and their couplings within 15%, in HSE06 or on a mesh if one was run. Spins and tensors are averaged over it, since the supercell and its k-point often have less symmetry than the defect. Where they split like nuclei by more than that, the group found is too low. A shell is the nuclei of one element that lie about as far from the defect's middle and whose principal values match within about 5% of the largest, by symmetry or by chance. Its values are their mean, and its place, neighbours and axis are those of one of them. Only the defect's own atoms, those with the most spin and the most strongly coupled are given, and none that lies nearly as close to the defect's image in the next cell. The values are for one frozen structure, whose spin can be gathered on fewer atoms than ESR finds. A real centre that hops or tunnels between like distortions shows their average, and one on another of the host's sites may differ.", "approximate_point_group": "C1", "shells": [{"nucleus": "⁶³Cu", "count": 1, "role": "the defect's own", "place_Å": "0.00 0.00 0.00", "from_the_nearest_atom_with_the_most_spin_Å": 1.84, "neighbours": "4 O at 1.80 to 1.84 Å", "spin_on_each_atom": {"HSE06": 0.004, "DD-PBE0": 0.009, "r²SCAN": 0.037, "PBEsol": 0.049}, "spin_in_its_sphere_in_HSE06": {"s": -0.004, "p": -0.004, "d": 0.014}, "isotropic_a_MHz": {"HSE06": -49.0, "DD-PBE0": -47.9, "r²SCAN": -47.9, "PBEsol": -33.1}, "core's_part_of_a_in_HSE06_MHz": -1.74, "axial_b_MHz": {"HSE06": 8.92, "DD-PBE0": 9.12, "r²SCAN": 11.4, "PBEsol": 12.1}, "principal_values_in_HSE06_MHz": [-65.1, -50.7, -31.1], "quadrupole_coupling_eQVzz/h_MHz": {"HSE06": 98.8, "DD-PBE0": 95.8, "r²SCAN": 77.9, "PBEsol": 69.3}, "η_in_HSE06": 0.22}, {"nucleus": "¹⁷O", "count": 1, "role": "the one with the most spin in HSE06", "place_Å": "1.31 -0.88 0.95", "neighbours": "1 Cu at 1.84 Å and 2 Hf at 2.32 to 2.41 Å", "spin_on_each_atom": {"HSE06": 0.896, "DD-PBE0": 0.878, "r²SCAN": 0.742, "PBEsol": 0.519}, "spin_in_its_sphere_in_HSE06": {"s": 0.014, "p": 0.723}, "isotropic_a_MHz": {"HSE06": -31.9, "DD-PBE0": -30.1, "r²SCAN": -49.0, "PBEsol": -12.4}, "core's_part_of_a_in_HSE06_MHz": 58.6, "axial_b_MHz": {"HSE06": -63.4, "DD-PBE0": -62.3, "r²SCAN": -51.8, "PBEsol": -30.4}, "principal_values_in_HSE06_MHz": [-159, 32.5, 30.5], "axis_of_b_in_HSE06": "0.65 0.65 -0.39", "quadrupole_coupling_eQVzz/h_MHz": {"HSE06": -12.5, "DD-PBE0": -12.1, "r²SCAN": -8.77, "PBEsol": -2.07}, "η_in_HSE06": 0.66}, {"nucleus": "¹⁷O", "count": 1, "place_Å": "0.47 0.59 3.06", "from_the_nearest_atom_with_the_most_spin_Å": 2.71, "neighbours": "2 Hf at 2.06 to 2.09 Å and 1 O at 2.30 Å", "spin_on_each_atom": {"HSE06": 0.744, "DD-PBE0": 0.731, "r²SCAN": 0.699, "PBEsol": 0.63}, "spin_in_its_sphere_in_HSE06": {"s": 0.011, "p": 0.612}, "isotropic_a_MHz": {"HSE06": -23.2, "DD-PBE0": -21.8, "r²SCAN": -43.9, "PBEsol": -13.5}, "core's_part_of_a_in_HSE06_MHz": 49.5, "axial_b_MHz": {"HSE06": -57.5, "DD-PBE0": -56.6, "r²SCAN": -54.2, "PBEsol": -44.6}, "principal_values_in_HSE06_MHz": [-138, 34.9, 33.7], "axis_of_b_in_HSE06": "0.17 0.22 0.96", "quadrupole_coupling_eQVzz/h_MHz": {"HSE06": -12.4, "DD-PBE0": -12.2, "r²SCAN": -11.3, "PBEsol": -8.82}, "η_in_HSE06": 0.3}, {"nucleus": "¹⁷O", "count": 1, "place_Å": "0.15 1.47 5.16", "from_the_nearest_atom_with_the_most_spin_Å": 4.97, "neighbours": "3 Hf at 2.07 to 2.17 Å and 1 O at 2.30 Å", "spin_on_each_atom": {"HSE06": 0.227, "DD-PBE0": 0.235, "r²SCAN": 0.242, "PBEsol": 0.26}, "spin_in_its_sphere_in_HSE06": {"s": 0.007, "p": 0.197}, "isotropic_a_MHz": {"HSE06": -21.9, "DD-PBE0": -21.2, "r²SCAN": -26.7, "PBEsol": -15.1}, "core's_part_of_a_in_HSE06_MHz": 16.3, "axial_b_MHz": {"HSE06": -19.3, "DD-PBE0": -19.8, "r²SCAN": -20.2, "PBEsol": -20.5}, "principal_values_in_HSE06_MHz": [-60.4, -2.82, -2.38], "axis_of_b_in_HSE06": "-0.28 0.49 0.82", "quadrupole_coupling_eQVzz/h_MHz": {"HSE06": -3.07, "DD-PBE0": -3.23, "r²SCAN": -3.36, "PBEsol": -3.57}, "η_in_HSE06": 0.36}, {"nucleus": "¹⁷⁷Hf", "count": 1, "place_Å": "2.30 -0.41 2.99", "from_the_nearest_atom_with_the_most_spin_Å": 2.32, "neighbours": "7 O at 2.03 to 2.32 Å", "spin_on_each_atom": {"HSE06": -0.015, "DD-PBE0": -0.015, "r²SCAN": -0.017, "PBEsol": -0.013}, "spin_in_its_sphere_in_HSE06": {"s": -0.001, "p": -0.001, "d": -0.016}, "isotropic_a_MHz": {"HSE06": -15.7, "DD-PBE0": -15.3, "r²SCAN": -15.6, "PBEsol": -11.7}, "axial_b_MHz": {"HSE06": 0.33, "DD-PBE0": 0.32, "r²SCAN": 0.36, "PBEsol": 0.29}, "principal_values_in_HSE06_MHz": [-16.3, -15.7, -15.0]}, {"nucleus": "¹⁷⁷Hf", "count": 1, "place_Å": "-0.74 2.24 3.34", "from_the_nearest_atom_with_the_most_spin_Å": 4.44, "neighbours": "7 O at 2.06 to 2.17 Å", "spin_on_each_atom": {"HSE06": -0.017, "DD-PBE0": -0.017, "r²SCAN": -0.017, "PBEsol": -0.014}, "spin_in_its_sphere_in_HSE06": {"s": -0.001, "p": -0.001, "d": -0.017}, "isotropic_a_MHz": {"HSE06": -11.9, "DD-PBE0": -11.6, "r²SCAN": -11.7, "PBEsol": -9.96}, "axial_b_MHz": {"HSE06": 0.34, "DD-PBE0": 0.33, "r²SCAN": 0.32, "PBEsol": 0.18}, "principal_values_in_HSE06_MHz": [-12.3, -12.2, -11.2], "axis_of_b_in_HSE06": "0.79 0.61 -0.04"}, {"nucleus": "¹⁷O", "count": 1, "place_Å": "0.92 1.55 0.07", "from_the_nearest_atom_with_the_most_spin_Å": 2.62, "neighbours": "1 Cu at 1.80 Å and 2 Hf at 2.08 to 2.20 Å", "spin_on_each_atom": {"HSE06": 0.038, "DD-PBE0": 0.04, "r²SCAN": 0.055, "PBEsol": 0.08}, "spin_in_its_sphere_in_HSE06": {"s": 0.001, "p": 0.035}, "isotropic_a_MHz": {"HSE06": -1.89, "DD-PBE0": -1.69, "r²SCAN": -3.1, "PBEsol": -1.06}, "core's_part_of_a_in_HSE06_MHz": 2.91, "axial_b_MHz": {"HSE06": -3.95, "DD-PBE0": -4.11, "r²SCAN": -4.88, "PBEsol": -6.16}, "principal_values_in_HSE06_MHz": [-9.79, 3.71, 0.41], "axis_of_b_in_HSE06": "-0.31 0.95 -0.02", "quadrupole_coupling_eQVzz/h_MHz": {"HSE06": -8.05, "DD-PBE0": -8.0, "r²SCAN": -7.43, "PBEsol": -6.71}, "η_in_HSE06": 0.2}, {"nucleus": "¹⁷O", "count": 1, "place_Å": "1.14 -2.00 3.53", "from_the_nearest_atom_with_the_most_spin_Å": 2.82, "neighbours": "3 Hf at 2.03 to 2.17 Å", "spin_on_each_atom": {"HSE06": 0.026, "DD-PBE0": 0.028, "r²SCAN": 0.039, "PBEsol": 0.047}, "spin_in_its_sphere_in_HSE06": {"s": 0.001, "p": 0.025}, "isotropic_a_MHz": {"HSE06": -2.56, "DD-PBE0": -2.48, "r²SCAN": -3.19, "PBEsol": -1.18}, "core's_part_of_a_in_HSE06_MHz": 2.03, "axial_b_MHz": {"HSE06": -2.5, "DD-PBE0": -2.65, "r²SCAN": -3.39, "PBEsol": -3.72}, "principal_values_in_HSE06_MHz": [-7.56, -0.41, 0.28], "axis_of_b_in_HSE06": "-0.09 -0.07 0.99", "quadrupole_coupling_eQVzz/h_MHz": {"HSE06": 1.74, "DD-PBE0": 1.72, "r²SCAN": 1.65, "PBEsol": 1.35}, "η_in_HSE06": 0.68}], "agreement_between_methods": {"about": "Each is against HSE06. The overlap is 1 − Σ|s − s′|/Σ(|s| + |s′|) over all atoms, and is 1 where their spins are the same. The counts and the mean are over the shells above that have a principal value of 5 MHz or more in HSE06, and the mean is of the changes' sizes, in the principal value whose axis lies nearest to that of HSE06's largest. DD-PBE0 has nearly HSE06's share of exact exchange in this host, so their agreement is little test.", "DD-PBE0": {"overlap_of_the_atoms'_spins": 0.99, "shells_with_the_same_sign_of_a": "8 of 8", "same_strongest_shell": true, "mean_change_in_the_largest_principal_value_percent": 2}, "r²SCAN": {"overlap_of_the_atoms'_spins": 0.9, "shells_with_the_same_sign_of_a": "8 of 8", "same_strongest_shell": true, "mean_change_in_the_largest_principal_value_percent": 12}, "PBEsol": {"overlap_of_the_atoms'_spins": 0.76, "shells_with_the_same_sign_of_a": "8 of 8", "same_strongest_shell": false, "mean_change_in_the_largest_principal_value_percent": 26}}, "host_crystal": {"space_group": "P2_1/c", "primitive_cell_Å": ["5.1136 0.0000 -0.0068", "0.0000 5.1816 0.0000", "-0.8647 0.0000 5.2237"], "supercell_matrix": [[-1, 2, -1], [1, 2, 1], [2, -1, -1]], "nearest_image_Å": 12.4}, "run_times": ["a rough start in PBEsol or PBEsol+U, an HSE06 relaxation, and the couplings in HSE06 and then in the three other methods, in VASP (144 atoms): 21,990 s on 16 vCPUs (AMD EPYC).", "a rough start in PBEsol or PBEsol+U and an HSE06 relaxation of the other state, in VASP (144 atoms): 7,986 s on 16 vCPUs (AMD EPYC)."]}